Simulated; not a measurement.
{"formula": "TmH3", "space_group": "P-3c1", "property": "band gap", "method": {"name": "HSE06, without phonons or spin–orbit coupling", "program": "our DFT code", "known_error": "In our tests on six semiconductors with 4f electrons in the core, HSE06's gap was narrower than the measured one, mostly an edge of absorption, by 0.35 eV on average and by up to 0.6."}, "notes": ["Real 4f levels can lie within the gap, and absorb light below it.", "The remaining notes are on the crystal's structure and ground state.", "Tm is calculated as trivalent, with its 4f electrons held in the core, so their moment and levels are left out. Its PAW file is pslibrary's, regenerated with an added f projector that was set by agreement with VASP."], "caution": "The crystal's structure or ground state is in some doubt; see the notes after the results.", "values": {"band_gap_eV": 0.12, "gap_type": "direct", "valence_top_at": "Γ", "conduction_bottom_at": "Γ", "least_direct_gap_eV": 0.12}, "structure": {"cell": {"a": 6.173, "c": 6.453}, "sites": [["Tm", "6f", 0.3376, 0, 0.25], ["H", "2a", 0, 0, 0.25], ["H", "4d", "1/3", "2/3", 0.1878], ["H", "12g", 0.0326, 0.3532, 0.9097]], "relaxed_in": "r²SCAN", "starting_structure": "a calculated one from the Materials Project"}, "ground_state": {"method": "r²SCAN", "program": "our DFT code", "energy_above_hull_meV_per_atom": 0, "band_gap_eV": 0.0, "magnetic_order_without_4f_moments": "none"}, "notes_on_the_results": {"notes": ["The remaining notes are on the crystal's structure and ground state.", "The ground state's bands, in r²SCAN, touch or overlap only slightly, and that functional can close a real gap."]}, "run_times": {"this_property": ["Our DFT code, HSE06 single point with band energies, 3 runs (24 atoms, 5×5×5 k-mesh): from 87 s (bands at 1 k-point) to 3.7 min (bands at 4 k-points) on 16 vCPUs (AMD EPYC), summing to 8.4 min."]}}